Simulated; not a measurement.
{"formula": "La2SbTe", "space_group": "R-3m", "property": "Mössbauer parameters", "of": {"nucleus": "121Sb"}, "method": {"name": "r²SCAN+rVV10", "program": "dft", "known_error": "In our tests its isomer shifts missed 16 measured ones by 0.5 mm/s on average, and its quadrupole couplings missed 83 measured ones of various elements, three of them Sb's, by 10% in the median."}, "notes": ["The parameters are for atoms at rest. Velocities are for the γ ray of 37.13 keV. The coupling is eQVzz, for the ground level's tabulated quadrupole moment Q of −543 mb (Stone, IAEA, INDC(NDS)-0833, 2021).", "The isomer shift is against InSb, from the density at the nucleus by a straight line that is fitted to the measured shifts of 16 sites. In our tests that line put InSb itself at +0.47 mm/s, and not at zero. How well it ranks similar crystals hasn't been tested.", "Spin–orbit coupling is left out, which can move the gradients at and beside Sb and Te. In our tests it moved some heavy elements' by next to nothing, and Bi's in Bi₂Se₃ by over half."], "structure": {"cell": {"a": 4.596, "c": 22.504}, "sites": [["La", "6c", 0, 0, 0.2528], ["Sb", "3a", 0, 0, 0], ["Te", "3b", 0, 0, 0.5]], "relaxed_in": "r²SCAN+rVV10", "starting_structure": "a calculated one from the Alexandria database"}, "values": {"sites": {"Sb": {"isomer_shift_mm_per_s": 1.21, "quadrupole_coupling_mm_per_s": -0.66, "Vzz_1e21_V_per_m2": 1.51, "asymmetry": 0, "Vzz_axis": "along c"}}}, "ground_state": {"method": "r²SCAN+rVV10", "program": "dft", "energy_above_hull_meV_per_atom": 0, "magnetic_order": "none"}, "notes_on_the_results": {"notes": ["By Löwdin's projections, Sb's valence shell holds 1.52 s and 3.89 p electrons, of which the p orbital along the axis of Vzz holds 1.30 electrons, and the two across it 1.29 each on average. These counts move charge from anions to cations, so they compare only between sites with like neighbours, and to about 0.03 electron. In our tests an imbalance of under 0.2 electron followed the gradient poorly. In a few test crystals an s electron was worth about −19 mm/s of shift, and a p electron +1."]}, "run_times": {"this_property": ["r²SCAN+rVV10 single point with electric field gradients, 2 runs (4 atoms): 12 s (2,916 k-points) and 21 s (6,912 k-points) on 16 vCPUs (AMD EPYC).", "r²SCAN+rVV10 single point (4 atoms, 1,728 k-points): 25 s on 4 vCPUs (AMD EPYC).", "Together these used 10 vCPU-minutes."]}}